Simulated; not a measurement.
{"formula": "Rb2NaCoF6", "space_group": "Immm", "property": "magnetic ordering temperature, exchange couplings and magnons", "method": {"name": "r²SCAN+U (U = 2.3 eV on Co) fit to collinear orders' energies, with a classical Monte Carlo", "program": "The DFT code and UppASD 6.0.2", "known_error": "On oxides and fluorides with a U it was mostly too low, and came within a quarter of the measured ordering temperature for 7 of 9 in our first test but only 1 of 11 in a second, where it gave 0.1 to 2 times the measured one, and it was far too high for a ferromagnetic iodide."}, "notes": ["These values belong to the calculated collinear order, which may well not be the real one, and another order would have others.", "The couplings are from the energies of collinear orders, with the relaxed crystal held. 16 runs were made, in cells of up to 40 atoms. The k-meshes have 16 to 36 points.", "The model leaves out anisotropy, which can hold a collinear order against a small gain.", "The Curie–Weiss temperature is much rougher than an ordering temperature, and can have the wrong sign where couplings compete.", "A coupling's neighbours are the number of such pairs that an atom of its first site has, on average.", "With the same couplings, quantum spins S would have mean-field and Curie–Weiss temperatures (S + 1)/S times as large as these classical ones.", "With a U the couplings and magnons may still be too strong. Classical spins order too low, which can hide that in the temperature.", "The remaining notes are on the crystal's structure and ground state.", "In our tests on five chlorides and bromides, the gap in r²SCAN with a U was up to 1.5 eV too narrow. We have tested no fluoride, whose gap may be several eV too narrow.", "r²SCAN+U can choose the wrong magnetic order, or give one to a crystal that really has none.", "With a U, an order of the d orbitals can distort a crystal far more than it really does."], "caution": "Some of these results are doubtful; see the notes after them.", "values": {"neel_temperature_K": null, "mean_field_temperature_K": null, "curie_weiss_temperature_K": -5.7, "model_keeps_the_order": false, "magnon_bandwidth_meV": null, "mean_spins_with_what_they_induce_μB": {"Co": 4.0}, "chief_couplings": [{"pair": "Co–Co", "distance_Å": 5.9, "neighbours": 2, "spins": "parallel", "J_meV": -0.14}, {"pair": "Co–Co", "distance_Å": 5.95, "neighbours": 2, "spins": "parallel", "J_meV": -0.16}, {"pair": "Co–Co", "distance_Å": 5.95, "neighbours": 8, "spins": "opposed", "J_meV": -0.11}, {"pair": "Co–Co", "distance_Å": 8.38, "neighbours": 4, "spins": "parallel", "J_meV": -0.01}, {"pair": "Co–Co", "distance_Å": 8.45, "neighbours": 2, "spins": "parallel", "J_meV": -0.01}]}, "structure": {"cell": {"a": 5.897, "b": 5.955, "c": 8.448}, "sites": [["Rb", "4i", 0, 0, 0.2508], ["Na", "2b", 0, 0.5, 0.5], ["Co", "2d", 0.5, 0, 0.5], ["F", "4j", 0.5, 0, 0.269], ["F", "8n", 0.2262, 0.2697, 0]], "relaxed_in": "r²SCAN+U (U = 2.3 eV on Co)", "starting_structure": "a calculated one from the Materials Project"}, "ground_state": {"method": "r²SCAN+U", "program": "dft", "energy_above_hull_meV_per_atom": 0, "magnetic_order": "antiferromagnetic"}, "notes_on_the_results": {"notes": ["They are fitted to E = −Σ J e·e over pairs of unit vectors, so a positive J favours parallel spins. There are 5 couplings, out to 8.4 Å, which take in those of longer bonds. The fit misses the energies by 0.00 meV per spin, where those energies span 1.0 meV per spin. One of the orders lies 0.18 meV per spin below the calculated order.", "All of one atom's couplings add up to: Co +0.22 meV. In such a sum each counts as positive where it favours this order. In the model, parallel spins lie 0.85 meV per spin above this order, with the structure held.", "Cooled in UppASD, the model ends in another collinear order, 0.18 meV per spin below this order. That gain is 62.2% of the cooled state's energy. In that state the Co–Co pairs at 5.95 Å that are opposed in this order have a mean cosine of 0.00, and the Co–Co pairs at 5.95 Å that are parallel in this order have a mean cosine of −1.00.", "In a classical Monte Carlo (UppASD) the cooled state orders at 1.1 K, against 2.2 K in mean field. Since that state isn't the collinear order that was calculated, neither of its temperatures is given as a value.", "The remaining notes are on the crystal's structure and ground state.", "The crystal's structure is within 0.1 Å of space group Fm-3m.", "The crystal's relaxation began in space group Fm-3m with 10 atoms in the primitive cell, and didn't keep that symmetry."]}, "run_times": {"this_property": ["r²SCAN+U single point, 2 runs (20 atoms, 36 k-points, spin-polarised): 18 to 20 s each on 4 vCPUs (AMD EPYC).", "r²SCAN+U single point, 14 runs (40 atoms, spin-polarised): from 10 s (16 k-points) to 20 s (18 k-points) on 16 vCPUs (AMD EPYC), summing to 3.4 min.", "UppASD, classical Heisenberg Monte Carlo temperature scan with the model's ground state (2 spins and 18 couplings per cell, supercells of some thousands of spins): 35 s on 16 vCPUs (Intel Xeon).", "Together these used 67 vCPU-minutes."]}}